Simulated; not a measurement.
{"formula": "Zr4Cu3Au", "space_group": "Pmm2", "property": "relaxed structure and formation energy", "method": {"name": "r²SCAN", "program": "our DFT code", "known_error": "On alloys and other crystals with few anions or none in our tests, it missed measured formation enthalpies by 0.05 eV per atom and volumes by 1.5% on average. Its competing phases and elements may have used any of our builds. Put on one zero, their energies agreed within 0.13 meV per atom in nine of ten, but about one magnetic run in fifty ended in another state."}, "notes": ["A learned potential took the relaxation's first steps, and DFT finished it. No distortion of lower symmetry was looked for, except any that an order of spins or orbitals brings, so the crystal may be unstable against one.", "The values with spin–orbit coupling rest on a further run, with no atom moved and the spins started along c. All the others leave it out. In our tests on six compounds, our DFT code and VASP differed by 0.01 eV per atom on average in the coupling's effect on the formation energy.", "The hull is built from a list of measured and predicted phases of these elements, in the same method. Most of those were relaxed by a learned potential and then loosely by DFT, which in a few left the potential's cell as it was.", "In our tests the cohesive energies of 22 transition metals missed by 0.4 eV per atom on average, and a compound carries its elements' errors in proportion.", "The states at the Fermi level are averaged over about 0.1 eV.", "A label such as Zr1 counts that element's sites, in the structure's order.", "The formation energy is relative to ω-Zr (lower in r²SCAN than its usual form), fcc Cu and fcc Au.", "Our list of phases has no other structure of this formula, so none was compared."], "caution": "Some of these results are doubtful; see the notes after them.", "structure": {"cell": {"a": 3.302, "b": 4.17, "c": 10.564}, "sites": [["Zr", "1a", 0, 0, 0], ["Zr", "1b", 0, 0.5, 0.3213], ["Zr", "1c", 0.5, 0, 0.5142], ["Zr", "1d", 0.5, 0.5, 0.8042], ["Cu", "1a", 0, 0, 0.7305], ["Cu", "1b", 0, 0.5, 0.59], ["Cu", "1c", 0.5, 0, 0.2439], ["Au", "1d", 0.5, 0.5, 0.0923]], "relaxed_in": "r²SCAN", "before_relaxation": {"source": "a calculated one from the Alexandria database", "space_group": "Pmm2", "cell": {"a": 3.273, "b": 4.204, "c": 10.747}, "sites": [["Zr", "1a", 0, 0, 0], ["Zr", "1b", 0, 0.5, 0.3283], ["Zr", "1c", 0.5, 0, 0.5149], ["Zr", "1d", 0.5, 0.5, 0.8101], ["Cu", "1a", 0, 0, 0.7324], ["Cu", "1b", 0, 0.5, 0.5946], ["Cu", "1c", 0.5, 0, 0.2464], ["Au", "1d", 0.5, 0.5, 0.0968]]}}, "values": {"formation_energy_eV_per_atom": -0.231, "energy_above_hull_meV_per_atom": 53, "cohesive_energy_eV_per_atom": 4.96, "band_gap_eV": 0.0, "states_at_fermi_level_per_eV_per_atom": 0.91, "unenhanced_sommerfeld_coefficient_mJ_per_K2_per_mol_of_atoms": 2.14, "density_g_per_cm3": 8.59, "volume_Å3_per_atom": 18.18, "magnetic_order": "ferromagnetic", "kind_of_order_is_decided_in_this_method": false, "net_moment_μB_per_formula_unit": 0.16, "formation_energy_with_spin_orbit_eV_per_atom": -0.246, "band_gap_with_spin_orbit_eV": 0.0, "states_at_fermi_level_with_spin_orbit_per_eV_per_atom": 0.91, "dimensions_of_bonding": 3, "is_polar": true, "nearest_neighbours_Å": {"Cu–Cu": 2.56, "Cu–Au": 2.63, "Zr–Cu": 2.77, "Zr–Au": 2.83}, "neighbours": {"Zr1": "4 Au at 2.83 Å, 3 Cu (1 at 2.85 and 2 at 3.06 Å) and 6 Zr (2 at 3.30 and 4 at 3.37 Å)", "Zr2": "5 Cu (4 at 2.78 and 1 at 2.84 Å), 2 Au at 2.93 Å and 6 Zr (2 at 3.30 and 4 at 3.35 Å)", "Zr3": "7 Cu (4 at 2.78, 2 at 2.82 and 1 at 2.86 Å) and 6 Zr (2 at 3.30 and 4 at 3.35 Å)", "Zr4": "6 Cu (4 at 2.77 and 2 at 2.80 Å), 1 Au at 3.04 Å and 6 Zr (2 at 3.30 and 4 at 3.37 Å)", "Cu1 and Cu2": "4 Cu (2 at 2.56 and 2 at 3.30 Å) and 7 Zr at 2.77 to 2.85 Å", "Cu3": "2 Au at 2.63 Å, 7 Zr (4 at 2.78, 1 at 2.86 and 2 at 3.06 Å) and 2 Cu at 3.30 Å", "Au": "2 Cu at 2.63 Å, 7 Zr (4 at 2.83, 2 at 2.93 and 1 at 3.04 Å) and 2 Au at 3.30 Å"}, "lowest_mixture_of_other_formulas": [{"formula": "Zr7Cu10", "space_group": "Cmce", "share_of_atoms": 0.637, "formation_energy_eV_per_atom": -0.183, "structure_is_from": "the Materials Project"}, {"formula": "Zr2Au", "space_group": "I4/mmm", "share_of_atoms": 0.338, "formation_energy_eV_per_atom": -0.452, "structure_is_from": "the Materials Project"}, {"formula": "ZrAu", "space_group": "P4/nmm", "share_of_atoms": 0.025, "formation_energy_eV_per_atom": -0.599, "structure_is_by_analogy": true}], "energy_above_that_mixture_meV_per_atom": 53}, "notes_on_the_results": {"notes": ["In a separate calculation of its elastic constants at 0 K, a strain lowered the structure's energy, so it came out mechanically unstable. These values are for it undistorted.", "The magnetic order is undecided, since the lowest states are too close to rank with confidence. DFT often gives a metal weak moments that the real one lacks, so this one's may not be real."]}, "run_times": {"relaxation_and_ground_state": ["The learned potential PET-MAD, first guess at the structure, which DFT may not use (8 atoms): 9 s on 4 vCPUs (Intel Xeon).", "Our DFT code, r²SCAN single point, 11 runs (8 atoms): from 12 s (252 k-points, light settings) to 64 s (252 k-points, spin-polarised, light settings) on 4 vCPUs (AMD EPYC), summing to 6.7 min.", "Our DFT code, r²SCAN single point, 2 runs (spin-polarised): 27 s (16 atoms, 120 k-points, light settings) and 28 s (8 atoms, 594 k-points) on 16 vCPUs (AMD EPYC).", "Our DFT code, r²SCAN relaxation (8 atoms, 252 k-points, spin-polarised, 5 steps): 29 s on 16 vCPUs (AMD EPYC).", "Our DFT code, r²SCAN single point with band energies (8 atoms, 594 k-points, bands at 282 k-points, spin-polarised): 69 s on 16 vCPUs (AMD EPYC).", "Our DFT code, r²SCAN single point with density of states (8 atoms, 120 k-points, 960-point k-mesh for the density of states, spin-polarised): 25 s on 16 vCPUs (AMD EPYC).", "Our DFT code, r²SCAN+SOC single point with density of states (8 atoms, 120 k-points, 960-point k-mesh for the density of states): 70 s on 16 vCPUs (AMD EPYC).", "Together these used 93 vCPU-minutes."]}}